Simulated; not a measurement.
{"formula": "Ca2Rh5InB2", "space_group": "P4/mbm", "property": "plasma frequency and Fermi velocity", "method": {"name": "r²SCAN", "program": "The DFT code and BoltzTraP2 26.3.1", "known_error": "In our tests on 28 metals, its plasma frequencies missed the measured ones by 13% in the median and were mostly too high, most of all in the magnets Fe and FeSn, at 1.7 and 2.6 times the measured."}, "notes": ["BoltzTraP2 interpolated the bands from 504 irreducible k-points. The sums over the Fermi surface are at 300 K, without spin–orbit coupling. The plasma frequency is Drude's, unscreened. All electrons are taken to have one mean free path λ, which isn't calculated. Correlations that make electrons heavier are left out."], "values": {"plasma_frequency_eV": 3.47, "rms_fermi_velocity_1e5_m_per_s": 4.55, "resistivity_times_mean_free_path_1e-16_ohm_m2": 20.6, "lowest_plasma_frequency_eV": 3.19, "highest_plasma_frequency_eV": 3.97, "resistivity_times_mean_free_path_along_best_axis_1e-16_ohm_m2": 15.4, "resistivity_times_mean_free_path_along_worst_axis_1e-16_ohm_m2": 24.8}, "structure": {"cell": {"a": 9.824, "c": 3.026}, "sites": [["Ca", "4g", 0.1775, 0.6775, 0], ["Rh", "2c", 0, 0.5, 0.5], ["Rh", "8j", 0.0694, 0.2287, 0.5], ["In", "2a", 0, 0, 0], ["B", "4g", 0.3786, 0.8786, 0]], "relaxed_in": "r²SCAN", "starting_structure": "a calculated one from the Alexandria database"}, "ground_state": {"method": "r²SCAN", "program": "dft", "energy_above_hull_meV_per_atom": 0, "magnetic_order": "none"}, "notes_on_the_results": {"notes": ["The plasma frequency is 3.19 eV in the ab plane and 3.97 along c, with a root mean square of 3.47. On their own k-mesh, these sums have 0.32 states per eV and atom at the Fermi level.", "The resistivity times λ is 24.8 × 10⁻¹⁶ Ω m² in the ab plane and 15.4 along c, with a harmonic mean of 20.6."]}, "run_times": {"this_property": ["r²SCAN single point with band energies, 7 runs (20 atoms, 144 k-points): from 14 s (bands at 42 k-points) to 51 s (bands at 320 k-points) on 16 vCPUs, summing to 3.9 min.", "BoltzTraP2, band interpolation and Boltzmann transport, 4 runs (20 atoms): from 5 s (12 bands, 200 irreducible k-points) to 7 s (12 bands, 90 irreducible k-points) on 4 vCPUs (Intel Xeon), summing to 24 s.", "Together these used 64 vCPU-minutes."]}}